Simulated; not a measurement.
{"formula": "VCo2Rh", "space_group": "P4/mmm", "property": "magnetic ordering temperature, exchange couplings and magnons", "method": {"name": "r²SCAN linear response, with a classical Monte Carlo", "program": "The DFT code and UppASD 6.0.2"}, "notes": ["The spins are turned slightly, with all the electrons free to relax, and the energy is mapped on E = −Σ J e·e over pairs of unit vectors, so a positive J favours parallel spins.", "The Curie–Weiss temperature is much rougher than an ordering temperature, and can have the wrong sign where couplings compete.", "A coupling's neighbours are the number of such pairs that an atom of its first site has, on average.", "The remaining notes are on the crystal's structure and ground state.", "r²SCAN puts the magnetic metals Cr, Fe and Co too low in energy beside many of their compounds, so one that has been made can seem unstable, most of all where that element is among its competing phases.", "r²SCAN can give a metal moments that are too large, or that the real one lacks, and can choose the wrong order."], "caution": "Some of these results are doubtful; see the notes after them.", "structure": {"cell": {"a": 3.582, "c": 3.757}, "sites": [["V", "1a", 0, 0, 0], ["Co", "2e", 0, 0.5, 0.5], ["Rh", "1c", 0.5, 0.5, 0]], "relaxed_in": "r²SCAN", "starting_structure": "a calculated one from the Alexandria database"}, "values": {"curie_temperature_K": 1080, "mean_field_temperature_K": 1360, "curie_weiss_temperature_K": -750, "model_keeps_the_order": true, "magnon_bandwidth_meV": 733, "spin_wave_stiffness_meV_Å2": 1570, "exchange_stiffness_pJ_per_m": 24, "mean_spins_with_what_they_induce_μB": {"V": 1.08, "Co": 1.46}, "chief_couplings": [{"pair": "Co–Co", "distance_Å": 2.53, "neighbours": 4, "spins": "parallel", "J_meV": 36.3}, {"pair": "Co–Co", "distance_Å": 3.58, "neighbours": 2, "spins": "parallel", "J_meV": 10.7}, {"pair": "Co–Co", "distance_Å": 3.58, "neighbours": 2, "spins": "parallel", "J_meV": -3.7}, {"pair": "Co–Co", "distance_Å": 3.76, "neighbours": 2, "spins": "parallel", "J_meV": 12.3}, {"pair": "Co–Co", "distance_Å": 5.19, "neighbours": 4, "spins": "parallel", "J_meV": -9.5}, {"pair": "Co–Co", "distance_Å": 5.19, "neighbours": 4, "spins": "parallel", "J_meV": 0.8}, {"pair": "V–Co", "distance_Å": 2.6, "neighbours": 8, "spins": "opposed", "J_meV": -33.3}, {"pair": "V–Co", "distance_Å": 4.42, "neighbours": 16, "spins": "opposed", "J_meV": -8.3}, {"pair": "V–V", "distance_Å": 3.58, "neighbours": 4, "spins": "parallel", "J_meV": -8.7}, {"pair": "V–V", "distance_Å": 3.76, "neighbours": 2, "spins": "parallel", "J_meV": -11.1}]}, "ground_state": {"method": "r²SCAN", "program": "dft", "energy_above_hull_meV_per_atom": 43, "magnetic_order": "ferrimagnetic"}, "notes_on_the_results": {"notes": ["In this calculation it is a metal.", "All of one atom's couplings add up to: V +374, Co +338 meV. In such a sum each counts as positive where it favours this order. The model fades them out between 12 and 24 Å, and each sum is of the faded ones, though the chief couplings are given whole. In the model, parallel spins lie 302 meV per spin above this order, with the structure held.", "In the model this order is stable against every small turn, so no spiral, canting or other order lies lower.", "Pairs with the small moments of V carry 63% of the couplings. Such moments change their size as they turn, which the model leaves out, so the temperatures are rough. In a ferrimagnet the Curie–Weiss temperature describes only the susceptibility far above the transition, and says little about the transition itself.", "The magnons are from linear spin-wave theory without anisotropy. The higher magnons would be broadened by the electrons' spin flips.", "The response is on a k-mesh of 2,000 points, with a smearing of 0.1 eV.", "A metal's distant couplings converge slowly. In our test on 142 metals of up to 16 atoms, by the force theorem, a k-mesh 1.5 times as fine, with the couplings faded out by 36 Å, changed the mean-field temperature by a median 1%. It changed those stiffnesses and magnon speeds that we would give as values by a median 3%, and one in ten by over 14%, and it reversed the order's stability against small turns in 9 of the metals."]}, "run_times": {"this_property": ["r²SCAN single point (4 atoms, 288 k-points, spin-polarised, light settings): 5 s on 4 vCPUs (AMD EPYC).", "r²SCAN single point with exchange couplings (4 atoms, 2,000 k-points, spin-polarised): 6.4 min on 4 vCPUs (Intel Xeon).", "UppASD, classical Heisenberg Monte Carlo temperature scan with the model's ground state and spin waves (3 spins and 5,466 couplings per cell, supercells of some thousands of spins): 11 min on 4 vCPUs (AMD EPYC).", "Together these used 70 vCPU-minutes."]}}